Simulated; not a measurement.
{"material": "amorphous Ga₀.₉Lu₀.₁O₁.₀₉N₀.₂₇ on GaN", "family": "amorphous insulators on GaN and silicon carbide", "design": {"channel": "GaN", "host": "Ga", "guest": "Lu", "share": 0.1, "nitrogen": 0.2}, "what": "one cell of amorphous Ga₀.₉Lu₀.₁O₁.₀₉N₀.₂₇", "formula": "Ga47Lu5N14O57", "method": "Quenched from the melt with the learned potential PET-MAD, which also gave the vibrations, and relaxed with its cell in r²SCAN (our DFT code). The gap with vibrations is from one snapshot, so its difference from the gap at rest is noisy. A gap is at Γ. It passes over one filled level for every 20 anions, and up to as many empty ones that are spread over fewer than ten atoms. The optical permittivity is from r²SCAN in VASP.", "check_against_measurements": {"summary": "Barriers for holes were compared with 18 photoemission values from three groups, mostly of simple oxides on GaN. A change of insulator within one group's values was 0.63 eV off, against 1.03 eV for predicting no change, but among the metal oxides alone it was hardly better than predicting no change. Barriers for electrons failed the same check (1.6 eV off, no better than no change), and oxynitrides, the interface's own dipole and the other properties are unchecked.", "properties": {"barrier for holes": {"bar": "missed, with an error in a change of 0.63 eV, where 0.5 was allowed and predicting no change gives 1.03", "least_change_taken_as_resolved": "0.65 eV"}}, "failed": {"barrier for electrons": "an error in a change of 1.63 eV, against a bar of 0.50 and 1.60 for predicting no change"}}, "known_limit": "Against 12 measured cases on GaN and SiC, ten of this method's conduction edges were within about 0.8 eV, as often high as low. MgO's was about 3 eV too low, and that of an oxide of Al and Ti 1.5 eV too high. So a change in the barrier for electrons between insulators was no better than predicting none.", "caveats": ["By our own rule, a cell is partly crystallised if its cations' strongest Bragg peak is over half a perfect crystal's. Glassy ones have 0.15 to 0.4 of it, and some lie between.", "The hybrid's gaps of these glasses can miss those of real films by about 2 eV either way. Silica's is 9.9 eV against a measured 8.9 (Afanas'ev and Stesmans, 2000), and MgO's barriers on GaN are 2.3 eV for holes and 0.1 for electrons, against a measured 1.2 and 2.8 (Supardan and colleagues, 2019)."], "quench_ps": 15.0, "partly_crystallised": false, "density_g_cm3": 5.639, "optical_permittivity_zz": 3.846, "gap_ev": {"r2scan": 2.343, "hse06": 3.334, "dielectric_dependent_pbe0": 4.153, "dielectric_dependent_pbe0_with_vibrations": 4.047}, "cations": {"Ga": {"anions_around": 4.255, "median_bond_angstrom": 1.895}, "Lu": {"anions_around": 6.4, "median_bond_angstrom": 2.291}}, "largest_force_left_ev_angstrom": 0.026, "structure_from_learned_potential": {"lattice_angstrom": [[11.579, 0.0, 0.0], [0.0, 11.579, 0.0], [0.0, 0.0, 11.579]], "sites_fractional": [["Ga", 0.5496, 0.9265, 0.3603], ["O", 0.8959, 0.5271, 0.7323], ["O", 0.8157, 0.8839, 0.3632], ["O", 0.2081, 0.979, 0.3066], ["Ga", 0.1718, 0.9728, 0.5779], ["Ga", 0.805, 0.0633, 0.0523], ["O", 0.314, 0.21, 0.7635], ["Ga", 0.3174, 0.1868, 0.6006], ["Ga", 0.526, 0.1479, 0.4425], ["Ga", 0.4108, 0.3112, 0.0651], ["Ga", 0.0662, 0.9116, 0.3424], ["O", 0.8722, 0.1662, 0.9485], ["O", 0.8445, 0.805, 0.0398], ["O", 0.4332, 0.0415, 0.3601], ["Lu", 0.7509, 0.6177, 0.6703], ["Ga", 0.5397, 0.1649, 0.7359], ["Ga", 0.594, 0.1336, 0.1988], ["O", 0.4006, 0.3979, 0.9027], ["Ga", 0.976, 0.6684, 0.2716], ["Ga", 0.7683, 0.8335, 0.507], ["N", 0.4188, 0.7268, 0.4823], ["Ga", 0.9936, 0.4564, 0.3886], ["O", 0.1196, 0.3538, 0.3704], ["O", 0.2344, 0.676, 0.3465], ["O", 0.495, 0.2656, 0.2083], ["O", 0.4685, 0.1266, 0.5938], ["O", 0.8321, 0.4319, 0.3577], ["Lu", 0.8357, 0.0605, 0.3108], ["O", 0.6003, 0.5665, 0.8018], ["O", 0.5629, 0.4087, 0.0449], ["Lu", 0.3035, 0.5502, 0.9905], ["O", 0.7328, 0.9735, 0.172], ["O", 0.9609, 0.3418, 0.8568], ["Ga", 0.0229, 0.2292, 0.9596], ["O", 0.2489, 0.2006, 0.2631], ["O", 0.0823, 0.839, 0.9715], ["O", 0.2982, 0.7083, 0.8646], ["N", 0.2859, 0.3493, 0.5834], ["O", 0.6957, 0.3282, 0.8907], ["Ga", 0.9824, 0.8767, 0.0938], ["Ga", 0.3809, 0.8402, 0.8559], ["N", 0.1786, 0.1341, 0.5303], ["N", 0.5899, 0.5313, 0.2879], ["Ga", 0.8057, 0.1299, 0.5998], ["Ga", 0.9686, 0.448, 0.1039], ["Ga", 0.4707, 0.7882, 0.1265], ["Lu", 0.3268, 0.5371, 0.5082], ["Ga", 0.7358, 0.8211, 0.2295], ["Ga", 0.5697, 0.5534, 0.1272], ["Ga", 0.0894, 0.675, 0.97], ["O", 0.7259, 0.1953, 0.1301], ["O", 0.3292, 0.8543, 0.1605], ["O", 0.509, 0.5214, 0.5155], ["N", 0.1087, 0.8498, 0.4846], ["O", 0.6962, 0.1547, 0.718], ["Ga", 0.5423, 0.6593, 0.3998], ["O", 0.5168, 0.3344, 0.7219], ["O", 0.7, 0.6698, 0.4672], ["Ga", 0.7143, 0.3362, 0.0516], ["Ga", 0.227, 0.6235, 0.7455], ["O", 0.436, 0.6308, 0.0942], ["N", 0.0522, 0.8029, 0.222], ["O", 0.0881, 0.9379, 0.7076], ["O", 0.8048, 0.4458, 0.1101], ["Ga", 0.504, 0.392, 0.3278], ["Ga", 0.9318, 0.8956, 0.6846], ["O", 0.8982, 0.2285, 0.6851], ["Ga", 0.5777, 0.3996, 0.5842], ["Ga", 0.0298, 0.7146, 0.5425], ["N", 0.5072, 0.8294, 0.9686], ["O", 0.3191, 0.9085, 0.5792], ["O", 0.3502, 0.5326, 0.7039], ["O", 0.7109, 0.996, 0.9368], ["Ga", 0.8095, 0.2355, 0.8216], ["O", 0.7308, 0.7543, 0.8116], ["Ga", 0.7451, 0.3334, 0.4488], ["O", 0.175, 0.6532, 0.5959], ["Ga", 0.7976, 0.8655, 0.8988], ["Ga", 0.1032, 0.9616, 0.8658], ["N", 0.8154, 0.673, 0.2279], ["Ga", 0.5556, 0.9867, 0.9661], ["Ga", 0.8148, 0.6346, 0.0641], ["O", 0.0224, 0.5171, 0.2369], ["O", 0.3527, 0.4305, 0.3507], ["Ga", 0.2406, 0.3598, 0.2604], ["O", 0.2961, 0.4087, 0.1181], ["Ga", 0.7476, 0.5687, 0.3342], ["Ga", 0.988, 0.4975, 0.8584], ["O", 0.0478, 0.3154, 0.087], ["Ga", 0.4677, 0.8355, 0.5928], ["N", 0.953, 0.5815, 0.9992], ["Ga", 0.3044, 0.1171, 0.892], ["O", 0.4955, 0.8154, 0.7446], ["O", 0.1252, 0.1151, 0.913], ["O", 0.641, 0.0757, 0.3454], ["O", 0.8126, 0.1906, 0.4533], ["Ga", 0.5624, 0.4252, 0.8642], ["O", 0.945, 0.0267, 0.1249], ["O", 0.51, 0.0315, 0.1141], ["Ga", 0.5924, 0.7108, 0.8813], ["O", 0.1882, 0.646, 0.0916], ["O", 0.3386, 0.1719, 0.0359], ["O", 0.9204, 0.9395, 0.8364], ["N", 0.5719, 0.7956, 0.2645], ["Ga", 0.2653, 0.7842, 0.4633], ["O", 0.9804, 0.6166, 0.4261], ["O", 0.4853, 0.0886, 0.8625], ["N", 0.8834, 0.7572, 0.6115], ["Ga", 0.8873, 0.3884, 0.6506], ["O", 0.6606, 0.6384, 0.0248], ["O", 0.0061, 0.3953, 0.5458], ["Ga", 0.159, 0.1219, 0.3653], ["O", 0.6056, 0.8951, 0.5123], ["Lu", 0.3351, 0.0472, 0.1918], ["O", 0.2759, 0.9606, 0.8673], ["Ga", 0.1385, 0.3075, 0.5305], ["O", 0.0088, 0.0625, 0.3615], ["Ga", 0.2163, 0.7494, 0.2076], ["Ga", 0.3445, 0.3764, 0.7405], ["N", 0.1384, 0.5566, 0.8614], ["O", 0.8361, 0.9789, 0.5853], ["N", 0.5789, 0.3011, 0.4432], ["N", 0.7398, 0.424, 0.5894]]}, "structure_after_r2scan": {"lattice_angstrom": [[11.641, 0.111, -0.134], [0.111, 11.319, 0.071], [-0.134, 0.071, 11.759]], "sites_fractional": [["Ga", 0.5247, 0.8934, 0.3711], ["O", 0.8922, 0.5241, 0.734], ["O", 0.8233, 0.8867, 0.3637], ["O", 0.2274, 0.9579, 0.3304], ["Ga", 0.1644, 0.9681, 0.585], ["Ga", 0.8025, 0.0652, 0.0544], ["O", 0.3053, 0.2087, 0.7593], ["Ga", 0.3209, 0.1791, 0.6], ["Ga", 0.5399, 0.1406, 0.444], ["Ga", 0.4132, 0.3066, 0.0653], ["Ga", 0.0655, 0.9063, 0.3445], ["O", 0.8756, 0.1531, 0.9455], ["O", 0.8468, 0.8085, 0.0394], ["O", 0.4471, 0.0401, 0.3551], ["Lu", 0.7478, 0.6224, 0.6697], ["Ga", 0.5478, 0.1639, 0.7327], ["Ga", 0.6032, 0.1207, 0.1992], ["O", 0.4003, 0.3932, 0.9001], ["Ga", 0.9729, 0.6693, 0.2701], ["Ga", 0.7719, 0.8442, 0.506], ["N", 0.4373, 0.7747, 0.4536], ["Ga", 0.9906, 0.4529, 0.3851], ["O", 0.1232, 0.3543, 0.3718], ["O", 0.2473, 0.681, 0.3513], ["O", 0.4938, 0.2578, 0.207], ["O", 0.4742, 0.1217, 0.5932], ["O", 0.829, 0.4317, 0.3585], ["Lu", 0.8407, 0.0697, 0.3148], ["O", 0.5978, 0.5673, 0.8032], ["O", 0.5596, 0.4098, 0.0463], ["Lu", 0.3038, 0.5478, 0.9891], ["O", 0.7315, 0.9837, 0.1769], ["O", 0.9522, 0.3419, 0.8801], ["Ga", 0.0203, 0.2203, 0.974], ["O", 0.2476, 0.1906, 0.2644], ["O", 0.0838, 0.8409, 0.9767], ["O", 0.2987, 0.7039, 0.8603], ["N", 0.2866, 0.3455, 0.5773], ["O", 0.6934, 0.3288, 0.8919], ["Ga", 0.9833, 0.8785, 0.0947], ["Ga", 0.3808, 0.8366, 0.8491], ["N", 0.1781, 0.1306, 0.5336], ["N", 0.5873, 0.527, 0.2891], ["Ga", 0.813, 0.1365, 0.6065], ["Ga", 0.9664, 0.444, 0.1045], ["Ga", 0.4714, 0.7916, 0.1199], ["Lu", 0.307, 0.5307, 0.5031], ["Ga", 0.7329, 0.8281, 0.2341], ["Ga", 0.5687, 0.555, 0.13], ["Ga", 0.0852, 0.6735, 0.9748], ["O", 0.7235, 0.1981, 0.1237], ["O", 0.3272, 0.8538, 0.1574], ["O", 0.4912, 0.5381, 0.5195], ["N", 0.1082, 0.8466, 0.4877], ["O", 0.7029, 0.1569, 0.7192], ["Ga", 0.5393, 0.6496, 0.404], ["O", 0.515, 0.3358, 0.717], ["O", 0.6966, 0.6707, 0.4622], ["Ga", 0.7105, 0.3412, 0.0501], ["Ga", 0.2195, 0.6176, 0.7476], ["O", 0.4342, 0.6315, 0.0913], ["N", 0.056, 0.8014, 0.2223], ["O", 0.089, 0.9265, 0.7127], ["O", 0.804, 0.4477, 0.1104], ["Ga", 0.5006, 0.3828, 0.3203], ["Ga", 0.9325, 0.8889, 0.687], ["O", 0.9013, 0.238, 0.6937], ["Ga", 0.5704, 0.4086, 0.5804], ["Ga", 0.0295, 0.7103, 0.5409], ["N", 0.5047, 0.8297, 0.9628], ["O", 0.3175, 0.9178, 0.5781], ["O", 0.3436, 0.5301, 0.7004], ["O", 0.7081, 0.9961, 0.9406], ["Ga", 0.8156, 0.2431, 0.8278], ["O", 0.7297, 0.7548, 0.814], ["Ga", 0.7389, 0.3363, 0.4489], ["O", 0.1605, 0.6318, 0.6007], ["Ga", 0.7983, 0.868, 0.8981], ["Ga", 0.1051, 0.9595, 0.867], ["N", 0.8137, 0.6769, 0.2277], ["Ga", 0.5534, 0.9888, 0.9629], ["Ga", 0.814, 0.6362, 0.0678], ["O", 0.019, 0.5146, 0.2358], ["O", 0.3505, 0.426, 0.3473], ["Ga", 0.2379, 0.3547, 0.2571], ["O", 0.2952, 0.403, 0.1168], ["Ga", 0.7451, 0.5727, 0.3326], ["Ga", 0.984, 0.4977, 0.8616], ["O", 0.0448, 0.3051, 0.1015], ["Ga", 0.4705, 0.8541, 0.5927], ["N", 0.9504, 0.5817, 0.001], ["Ga", 0.3031, 0.1184, 0.8899], ["O", 0.4927, 0.818, 0.739], ["O", 0.1253, 0.1142, 0.9156], ["O", 0.6576, 0.1018, 0.3466], ["O", 0.8249, 0.1992, 0.4625], ["Ga", 0.5574, 0.4235, 0.8613], ["O", 0.9432, 0.0293, 0.1297], ["O", 0.5102, 0.0298, 0.1094], ["Ga", 0.5957, 0.7092, 0.8858], ["O", 0.1891, 0.641, 0.0929], ["O", 0.337, 0.1681, 0.0334], ["O", 0.9204, 0.9351, 0.8338], ["N", 0.5745, 0.7963, 0.2523], ["Ga", 0.2743, 0.8193, 0.4386], ["O", 0.9822, 0.6167, 0.4215], ["O", 0.4866, 0.0955, 0.8585], ["N", 0.8821, 0.7539, 0.6083], ["Ga", 0.8832, 0.3939, 0.6406], ["O", 0.6598, 0.6386, 0.028], ["O", 0.0027, 0.3928, 0.5412], ["Ga", 0.1699, 0.1125, 0.3728], ["O", 0.6157, 0.9098, 0.5135], ["Lu", 0.3433, 0.0448, 0.1923], ["O", 0.2758, 0.9602, 0.8612], ["Ga", 0.1371, 0.3038, 0.5299], ["O", 0.02, 0.0636, 0.3523], ["Ga", 0.2189, 0.7433, 0.2071], ["Ga", 0.344, 0.3722, 0.7355], ["N", 0.1338, 0.556, 0.8659], ["O", 0.8479, 0.9841, 0.5847], ["N", 0.5743, 0.3047, 0.4486], ["N", 0.7326, 0.4321, 0.5854]]}, "run_times": ["r²SCAN and HSE06 on the channel's crystal in our DFT code (4 atoms): 11 s on 16 vCPUs (Intel Xeon).", "melt, quench and vibrations of the glass with PET-MAD, 6 runs (123 atoms): 1,770 to 2,508 s each on 4 vCPUs (AMD EPYC).", "r²SCAN relaxation of the glass in our DFT code, 6 runs (123 atoms): 334 to 1,331 s each on 16 vCPUs (Intel Xeon).", "levels of the glass in our DFT code, once with HSE06 and twice with dielectric-dependent PBE0, 6 runs (123 atoms): 601 to 1,377 s each on 16 vCPUs (Intel Xeon).", "melt and quench of the insulator on the channel with PET-MAD, 10 runs (311 atoms): 1,170 to 2,218 s each on 16 vCPUs (AMD EPYC).", "r²SCAN relaxation of the stack in our DFT code, 10 runs (401 atoms): 516 to 1,323 s each on 16 vCPUs (Intel Xeon)."]}